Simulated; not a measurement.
{"film": "amorphous In–Ga–Zn oxide (In:Ga:Zn = 1:2:1)", "defect": "one added H", "series": "Added H atoms in amorphous In–Ga–Zn oxide (In:Ga:Zn = 1:2:1), from site to site", "method": "Plane-wave PAW DFT in our DFT code, at the one k-point (¼, ¼, ¼) and at the film's own fixed lattice. r²SCAN found the structures, with the middle of a smooth cutoff at 330 eV in the searches and then at 540 eV. HSE06, DD-PBE0 and HISS are single points at those structures, at 510 eV. DD-PBE0 has 1/ε∞ = 0.287 of exact exchange, by the film's calculated ε∞, and HISS is a double range-separated hybrid. An even number of electrons was relaxed without spin, and then tested for a lower magnetic state in r²SCAN, but in the hybrids only at saddles with a narrow gap. \"HSE06, relaxed\" is no single point, but has each structure converged again in HSE06. At each charge DFT relaxed starting structures about the site, and for a full shell that stayed there a learned potential proposed more. The lowest form at the site was taken, which needn't be the lowest in the cell. Where hops were searched, it then settled, step by step, into any lower minimum that it reaches with its electrons kept, either over less than 0.2 eV or, if that minimum is no hop away, by a way no higher than its lowest hop. Values are for the settled form unless they say otherwise. H was searched throughout one sphere, of radius 3.5 Å about an O, so its forms lie at different places. At +1 it's a hydroxyl. At −1 it was searched as H⁻ on metal, and separately as a hydroxyl beside two electrons that metals trap within 4.2 Å of the H, and a level takes the lower of those in each method unless it says otherwise. That second search mostly began by drawing two metals together as the O between them made way. It had no learned potential, hops or settling, so how fast its form arises is unknown, and charge 0 wasn't started from it. A hop moves an O or H by over 1.5 Å to another site, or changes what an H is bonded to. It keeps any trapped electrons at every minimum and saddle on its way, and in r²SCAN has a barrier back of at least 0.15 eV. Its barrier is r²SCAN's highest saddle over the start, with no zero-point energy or correction for images. Where it has several, those within 0.1 eV of that one were tested too, and some lower ones, as where its prefactor is large. Its rate adds the waiting time over any of them that lengthens the wait by a quarter or more in some method. An untested one may still be the slowest. A rate is along that one way, and counts no time in any minimum but the start. A hop's end may fall further. A single hop may be undone, so these aren't the activation energies of diffusion. Climbing-image nudged elastic bands (NEBs) ran towards the likeliest neighbouring minima. A saddle was sought at each hump, and any that converged was relaxed down both sides, until saddles, or NEBs with no hump, joined the two ends, or a few rounds had run. The lowest hops found are given, with each sort of end in turn. Rates are from harmonic transition-state theory with quantum modes and no thermal expansion, times Skodje and Truhlar's tunnelling factor for a parabolic barrier. A prefactor is one saddle's rate divided by exp(−barrier/kT), so it includes the zero-point energy, which the barrier leaves out. Every method's rate has r²SCAN's prefactor, in which any other mode within 15 cm⁻¹ of zero counts as 15. The modes are the whole cell's, at the lower cutoff. Structures and charges are r²SCAN's. In, Ga and Zn count as bonded to O within 2.65, 2.35 and 2.5 Å, and to H within 2.45, 2.2 and 2.25. A bond to O is broken or made if it passes that by 0.15 Å on both sides. Coordinates are in Å from the O, the vacant site, the H or the middle of two H.", "film's_making": "The film is modelled by 8 cubic, periodic and stoichiometric cells of 171 atoms, with no surface and no hydrogen of their own. A learned potential cooled each from a melt, at 10 K/ps from 1,900 to 700 K, at no pressure. r²SCAN relaxed the cells to zero pressure, though a cube keeps a shear stress of about 1 GPa, and aged them: it put a vacancy (neutral, and +2) or a proton at each O, or a hydride beside each metal atom, relaxed, undid that and relaxed again, and kept any form that was over 0.04 eV lower with no O–O or metal–metal bond. A wider search can still find lower ones. A sputtered or ALD film isn't made so, and its structure may differ.", "known_errors": "At 34 sites r²SCAN's search was repeated with twice the effort and another seed. Of their 50 lowest barriers, 37 stayed within 0.05 eV. The rest moved by a median of 24%, and three several-fold, mostly as the defect began in another form. At the full cutoff and with opposite finite differences, 12 hops' r²SCAN prefactors moved by 0.08 of a decade (root mean square; 20%), but the harmonic approximation itself wasn't tested. Converged again in cells eight times as large, in r²SCAN at the lower cutoff, 61 barriers moved by 0.10 eV (root mean square; 12% of their mean), and most where the defect rearranges the film widely. Nine more had saddles whose filled level lay over r²SCAN's conduction edge or within 0.3 eV of it, and at least four of those ionised. Even with their electrons kept at the defect, the nine fell by 25% on average (17% in HSE06 at those structures), and two by over 75%. At the same structures, 31 r²SCAN barriers differed in VASP by 0.05 eV (root mean square; 6%). Against the RPA at the same structures, 36 barriers of defects with H were on average 12% lower in r²SCAN, and 7 to 8% in HSE06 and DD-PBE0, while HISS's scattered by 12%. For 24 of bare vacancies, the root mean square difference was 5% in HSE06 and DD-PBE0, 10% in r²SCAN and 14% in HISS. ", "lab_check": "We found no measurement of single hops in a film, or of H⁻'s, so only H⁺'s long-range diffusion was tested. For H⁺ in crystalline In₂O₃, HSE06's diffusivity at 450 °C was 6 times the measured one, within our bar of 30 times, but its activation energy was 44% (0.21 eV) too high, which misses our bar of 25%. In amorphous InGaZnO₄, HSE06's diffusivity (a geometric mean of eight cells) was off from four measured ones by a factor of 12 (from the logarithms' root mean square), within the bar of 30, being about 12 times too low at 100 °C and 19 times too high at 400. Its activation energy was 54% (0.44 eV) over the slope through those four, which misses the bar of 25%, and the other methods' were 46 to 68% over. The search was widened after the first comparison, in which HSE06 had a factor of 14 and 61%. The four are from one study, by way of a later paper's figure, of films rich in H whose ratio we took to be 1:1:1, and don't lie on one line: deuterium's slope up to 200 °C is 0.89 eV, and H's from 300 °C is 1.29. In crystalline ZnO, where we set no bar as measured slopes disagree, HSE06's diffusivity at 300 °C was about 85 times two measured ones, which traps may lower. Models of films' anneals and transistors' drift that were built on like calculations have missed their tests against measurements.", "cell": {"atoms": "In18 Ga36 Zn18 O99", "side_Å": 12.81, "film's_density_g/cm³": 5.66}, "site": "cell 7, site 97, an O that was chosen at random, apart from its cell's others", "charges": [{"charge": "+1", "start": {"hydrogen_is": "a hydroxyl", "hydrogen": [{"nearest_O_Å": 1.003, "next_O_Å": 1.59, "between_those_O_Å": 2.58, "nearest_O's_metals": "Ga at 1.99 Å (5 O), Zn at 2.25 Å (4 O), In at 2.28 Å (6 O)", "Bader_charge_e": 0.62}]}, "search": "34 relaxations at neighbouring places, 68 NEBs and 67 saddles, after pooling with another search in this cell", "hops": [{"hop": "the proton moves to another O", "saddles_on_the_way": 3, "at_the_highest": "a rearrangement on the way", "H_moves_Å": [4.2], "film's_change": {"furthest_move": "Zn by 0.75 Å", "move_over_0.5_Å": "2 Zn and 1 O", "bonds_broken": "2 Ga–O and 2 Zn–O", "bonds_made": "1 In–O and 2 Zn–O"}, "saddle": {"its_unstable_mode_moves_most": "H", "hydrogen": [{"nearest_O_Å": 0.966, "next_O_Å": 2.43, "between_those_O_Å": 2.99, "nearest_O's_metals": "In at 2.19 Å (5 O), Ga at 2.20 Å (5 O), Ga at 2.34 Å (5 O)", "Bader_charge_e": 0.54}], "atoms_within_3.5_Å_of_the_moving_H_xyz": "H 0.00 0.00 0.00; O 0.39 -0.56 0.69; In -2.07 -0.71 -0.77; O 1.55 1.05 -1.56; Ga 2.37 -0.26 -0.51; O -0.82 -0.08 -2.44; In 0.39 0.71 2.46; O -2.38 0.05 1.13; O -0.87 -2.48 -0.79; Ga 0.23 -2.75 0.71; O -0.80 2.57 -1.15; O -0.73 2.35 1.71; Zn 0.28 -1.64 -2.52; Ga 0.00 1.66 -2.54; O 1.91 -1.78 -1.55; O 2.80 -0.07 1.24; Ga 0.05 3.28 0.25", "imaginary_wavenumber_cm⁻¹": 65}, "end": {"hydrogen_is": "a hydroxyl", "hydrogen": [{"nearest_O_Å": 0.974, "next_O_Å": 1.92, "between_those_O_Å": 2.8, "nearest_O's_metals": "In at 2.15 Å (5 O), In at 2.25 Å (6 O)", "Bader_charge_e": 0.58}]}, "end_over_the_start_eV": {"r²SCAN": 0.65, "HSE06": 0.64, "DD-PBE0": 0.63, "HISS": 0.55, "HSE06, relaxed": 0.66}, "barrier's_range_across_methods": {"eV": 0.1, "percent_of_their_mean": 12}, "zero-point_change_eV": -0.01, "rates": {"100 °C": {"prefactor_THz": 48.0, "log10_of_the_rate_per_second": {"r²SCAN": 1.9, "HSE06": 2.0, "DD-PBE0": 2.2, "HISS": 3.2, "HSE06, relaxed": 1.8}, "range_in_decades": 1.4, "H's_rate_over_D's": 0.9}, "250 °C": {"prefactor_THz": 59.0, "log10_of_the_rate_per_second": {"r²SCAN": 5.3, "HSE06": 5.4, "DD-PBE0": 5.6, "HISS": 6.3, "HSE06, relaxed": 5.3}, "range_in_decades": 1.0, "H's_rate_over_D's": 0.9}, "400 °C": {"prefactor_THz": 67.0, "log10_of_the_rate_per_second": {"r²SCAN": 7.3, "HSE06": 7.3, "DD-PBE0": 7.4, "HISS": 8.0, "HSE06, relaxed": 7.2}, "range_in_decades": 0.8, "H's_rate_over_D's": 0.9}}}, {"hop": "the proton moves to another O", "saddles_on_the_way": 2, "H_moves_Å": [2.32], "film's_change": {"furthest_move": "Zn by 1.15 Å", "move_over_0.5_Å": "1 Zn", "bonds_broken": "1 Zn–O", "bonds_made": "1 In–O and 1 Zn–O"}, "saddle": {"its_unstable_mode_moves_most": "H", "hydrogen": [{"nearest_O_Å": 1.191, "next_O_Å": 1.28, "between_those_O_Å": 2.42, "nearest_O's_metals": "Ga at 1.87 Å (4 O), In at 2.11 Å (6 O)", "Bader_charge_e": 0.62}], "atoms_within_3.5_Å_of_the_moving_H_xyz": "H 0.00 0.00 0.00; O 0.90 0.04 -0.78; O -1.20 -0.19 0.41; Ga -1.43 -0.30 -1.47; O 0.52 -2.14 1.13; Ga -1.72 1.02 1.78; In 2.12 -1.61 -0.31; O -1.01 -2.10 -1.47; Ga 1.49 1.20 -2.12; O -1.57 1.42 -2.16; Zn 0.20 3.03 0.18; O -1.52 2.59 0.84; In -1.62 -2.63 0.50; O -0.50 0.63 3.10; Zn -0.14 -1.32 2.94; O 1.38 2.52 1.71; O 1.16 2.92 -1.45", "imaginary_wavenumber_cm⁻¹": 989}, "end": {"hydrogen_is": "a hydroxyl", "hydrogen": [{"nearest_O_Å": 0.972, "next_O_Å": 2.51, "between_those_O_Å": 3.43, "nearest_O's_metals": "Ga at 1.92 Å (4 O), In at 2.21 Å (6 O)", "Bader_charge_e": 0.59}]}, "end_over_the_start_eV": {"r²SCAN": 0.67, "HSE06": 0.7, "DD-PBE0": 0.71, "HISS": 0.72, "HSE06, relaxed": 0.71}, "barrier_eV": {"r²SCAN": 0.98, "HSE06": 1.04, "DD-PBE0": 1.07, "HISS": 1.16, "HSE06, relaxed": 1.04}, "barrier's_range_across_methods": {"eV": 0.18, "percent_of_their_mean": 17}, "zero-point_change_eV": -0.14, "rates": {"100 °C": {"prefactor_THz": 2400.0, "log10_of_the_rate_per_second": {"r²SCAN": 2.2, "HSE06": 1.4, "DD-PBE0": 0.9, "HISS": -0.3, "HSE06, relaxed": 1.3}, "range_in_decades": 2.4, "H's_rate_over_D's": 4.4}, "250 °C": {"prefactor_THz": 680.0, "log10_of_the_rate_per_second": {"r²SCAN": 5.4, "HSE06": 4.8, "DD-PBE0": 4.5, "HISS": 3.7, "HSE06, relaxed": 4.8}, "range_in_decades": 1.7, "H's_rate_over_D's": 2.8}, "400 °C": {"prefactor_THz": 370.0, "log10_of_the_rate_per_second": {"r²SCAN": 7.3, "HSE06": 6.8, "DD-PBE0": 6.6, "HISS": 5.9, "HSE06, relaxed": 6.8}, "range_in_decades": 1.3, "H's_rate_over_D's": 2.2}}}, {"hop": "the proton moves to another O", "saddles_on_the_way": 2, "at_the_highest": "H turns on its O", "H_moves_Å": [3.29], "film's_change": {"furthest_move": "Ga by 0.47 Å", "bonds_broken": "1 Ga–O", "bonds_made": "1 In–O"}, "saddle": {"its_unstable_mode_moves_most": "H", "hydrogen": [{"nearest_O_Å": 0.965, "next_O_Å": 2.57, "between_those_O_Å": 3.31, "nearest_O's_metals": "Ga at 1.99 Å (5 O), In at 2.13 Å (6 O)", "Bader_charge_e": 0.56}], "atoms_within_3.5_Å_of_the_moving_H_xyz": "H 0.00 0.00 0.00; O 0.22 0.86 -0.39; In -1.06 0.46 1.97; In 0.75 0.20 -2.34; O -2.17 -1.04 0.91; O 1.28 0.91 2.27; Ga -0.26 2.76 -0.06; O -1.33 -0.79 -2.37; O -0.08 -1.41 2.50; Ga -2.24 -1.63 -0.89; O 2.77 0.24 -1.00; O -0.80 -2.84 -0.49; O -2.07 2.18 -0.84; O -0.76 2.57 1.70; O 2.24 -1.95 1.14; O 1.56 -1.72 -2.26; Ga 2.70 -1.75 -0.77; In 2.89 1.45 0.79; Ga 1.92 -0.82 2.59; Ga -2.26 0.94 -2.28", "imaginary_wavenumber_cm⁻¹": 556}, "end": {"hydrogen_is": "a hydroxyl", "hydrogen": [{"nearest_O_Å": 1.061, "next_O_Å": 1.38, "between_those_O_Å": 2.42, "nearest_O's_metals": "Ga at 1.94 Å (4 O), In at 2.18 Å (6 O), In at 2.30 Å (7 O)", "Bader_charge_e": 0.62}]}, "end_over_the_start_eV": {"r²SCAN": 0.42, "HSE06": 0.43, "DD-PBE0": 0.43, "HISS": 0.44, "HSE06, relaxed": 0.43}, "barrier_eV": {"r²SCAN": 1.01, "HSE06": 1.05, "DD-PBE0": 1.06, "HISS": 1.08, "HSE06, relaxed": 1.06}, "barrier's_range_across_methods": {"eV": 0.07, "percent_of_their_mean": 6}, "zero-point_change_eV": -0.05, "rates": {"100 °C": {"prefactor_THz": 270.0, "log10_of_the_rate_per_second": {"r²SCAN": 0.8, "HSE06": 0.3, "DD-PBE0": 0.2, "HISS": -0.1, "HSE06, relaxed": 0.2}, "range_in_decades": 0.9, "H's_rate_over_D's": 1.4}, "250 °C": {"prefactor_THz": 260.0, "log10_of_the_rate_per_second": {"r²SCAN": 4.7, "HSE06": 4.3, "DD-PBE0": 4.2, "HISS": 4.0, "HSE06, relaxed": 4.2}, "range_in_decades": 0.6, "H's_rate_over_D's": 1.3}, "400 °C": {"prefactor_THz": 260.0, "log10_of_the_rate_per_second": {"r²SCAN": 6.8, "HSE06": 6.6, "DD-PBE0": 6.5, "HISS": 6.4, "HSE06, relaxed": 6.5}, "range_in_decades": 0.5, "H's_rate_over_D's": 1.3}}}, {"hop": "the proton moves to another O", "saddles_on_the_way": 2, "H_moves_Å": [3.02], "film's_change": {"furthest_move": "Zn by 0.85 Å", "move_over_0.5_Å": "1 Zn", "bonds_broken": "1 Zn–O", "bonds_made": "1 In–O and 1 Zn–O"}, "saddle": {"its_unstable_mode_moves_most": "H", "hydrogen": [{"nearest_O_Å": 1.199, "next_O_Å": 1.21, "between_those_O_Å": 2.41, "nearest_O's_metals": "Zn at 1.98 Å (4 O), Zn at 2.11 Å (4 O), In at 2.16 Å (5 O)", "Bader_charge_e": 0.59}], "atoms_within_3.5_Å_of_the_moving_H_xyz": "H 0.00 0.00 0.00; O -0.21 -0.86 0.81; O 0.19 0.83 -0.86; In 0.15 -1.81 -1.09; Zn 1.70 -0.21 1.41; Zn -2.03 -0.09 0.93; Ga -0.02 2.21 0.42; O 2.25 -1.10 -0.36; O -2.42 -0.48 -0.96; O 1.24 1.70 1.65; O -1.78 1.98 1.01; Ga 0.62 0.79 -2.68; O 0.91 -1.04 -2.88", "imaginary_wavenumber_cm⁻¹": 652}, "end": {"hydrogen_is": "a hydroxyl", "hydrogen": [{"nearest_O_Å": 0.972, "next_O_Å": 2.41, "between_those_O_Å": 3.2, "nearest_O's_metals": "Zn at 2.07 Å (4 O), In at 2.50 Å (6 O), In at 2.53 Å (6 O)", "Bader_charge_e": 0.56}]}, "end_over_the_start_eV": {"r²SCAN": 0.17, "HSE06": 0.19, "DD-PBE0": 0.17, "HISS": 0.1, "HSE06, relaxed": 0.18}, "barrier_eV": {"r²SCAN": 1.05, "HSE06": 0.99, "DD-PBE0": 0.99, "HISS": 0.98, "HSE06, relaxed": 0.99}, "barrier's_range_across_methods": {"eV": 0.07, "percent_of_their_mean": 7}, "zero-point_change_eV": -0.09, "rates": {"100 °C": {"prefactor_THz": 350.0, "log10_of_the_rate_per_second": {"r²SCAN": 0.4, "HSE06": 1.2, "DD-PBE0": 1.2, "HISS": 1.4, "HSE06, relaxed": 1.2}, "range_in_decades": 0.9, "H's_rate_over_D's": 3.3}, "250 °C": {"prefactor_THz": 150.0, "log10_of_the_rate_per_second": {"r²SCAN": 4.1, "HSE06": 4.7, "DD-PBE0": 4.7, "HISS": 4.8, "HSE06, relaxed": 4.7}, "range_in_decades": 0.7, "H's_rate_over_D's": 2.4}, "400 °C": {"prefactor_THz": 100.0, "log10_of_the_rate_per_second": {"r²SCAN": 6.2, "HSE06": 6.6, "DD-PBE0": 6.6, "HISS": 6.7, "HSE06, relaxed": 6.6}, "range_in_decades": 0.5, "H's_rate_over_D's": 2.0}}}], "notes": ["It also shifts to and from a neighbouring place, over less than 0.2 eV and with too low a barrier back to count as a hop."]}, {"charge": "−1", "start": {"hydrogen_is": "H on metal", "hydrogen": [{"nearest_O_Å": 2.382, "its_metals": "Ga at 1.60 Å (4 O), Zn at 2.09 Å (4 O)", "Bader_charge_e": -0.44}]}, "search": "40 relaxations at neighbouring places, 12 NEBs and 15 saddles", "ionising": "It can give electrons to the conduction band, as it becomes a hydroxyl. In r²SCAN the lowest such way found has its top 1.37 eV over the start. That is only an upper bound, and has no rate, since the band lies well over its true edge at this k-point.", "hops": "None with a converged saddle and its electrons trapped all the way was found within about 2.5 eV, which doesn't show that there is none."}], "note_on_the_runs": "A run of rough relaxations has up to four, with the time of all and the steps of the longest.", "run_times": ["rough r²SCAN relaxations of a search, in our DFT code, 20 runs (172 atoms): 121 to 582 s each on 8 vCPUs (AMD EPYC).", "rough r²SCAN bands, with their saddles and descents, in our DFT code, 80 runs (172 atoms): 108 to 2,478 s each on 8 vCPUs (AMD EPYC, Intel Xeon).", "a rough r²SCAN saddle and its descents, in our DFT code, 3 runs (172 atoms): 360 to 913 s each on 4 vCPUs (AMD EPYC 9755, Intel Xeon).", "r²SCAN saddle search and single point, in our DFT code, 5 runs (172 atoms): 183 to 355 s each on 8 vCPUs (AMD EPYC).", "single points in HSE06, DD-PBE0, HISS, with the search for lower states, in our DFT code, 2 runs (172 atoms): 41 to 91 s each on one H100.", "HSE06 saddle search and single point, in our DFT code (172 atoms): 48 s on one H100.", "r²SCAN relaxation and single point, in our DFT code, 4 runs (172 atoms): 219 to 262 s each on 8 vCPUs (AMD EPYC, AMD EPYC 9755).", "HSE06 relaxation and single point, in our DFT code (172 atoms): 25 s on one H100.", "the whole cell's rough r²SCAN force constants, by finite differences, in our DFT code, 4 runs (172 atoms): 176 to 202 s each on one H200.", "the whole cell's rough r²SCAN force constants, by finite differences, in our DFT code (172 atoms): 197 s on one H100.", "single points in HSE06, DD-PBE0, HISS, with the search for lower states, in our DFT code, 6 runs (172 atoms): 38 to 52 s each on one H200.", "HSE06 saddle search and single point, in our DFT code, 3 runs (172 atoms): 29 to 30 s each on one H200.", "HSE06 relaxation and single point, in our DFT code, 3 runs (172 atoms): 22 to 24 s each on one H200."]}